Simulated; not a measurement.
{"formula": "C10H7F2N3O", "space_group": "P-1", "property": "band gap under pressure", "method": {"name": "r²SCAN+rVV10, from cells of slightly less and more volume with the shape and atoms relaxed, at 0 K", "program": "dft", "known_error": "In our tests of r²SCAN on nine mostly stiff crystals without moments, the gap's dE/d ln V was on average 1.0 eV from the measured one and its dE/dP 7 meV per GPa, though a soft crystal's error per GPa can be many times that."}, "notes": ["Its molecules, chains or layers are only weakly bound to one another, so the modulus, and any slope per GPa, is rough.", "The remaining notes are on the crystal's structure and ground state.", "In a crystal of molecules, the gap in r²SCAN+rVV10 was typically 35 to 45% narrower than by G₀W₀ in our tests."], "values": {"gap_slope_with_pressure_meV_per_GPa": -186, "gap_slope_with_log_volume_eV": 2.48, "least_direct_gap_slope_with_log_volume_eV": 2.71, "hydrostatic_bulk_modulus_GPa": 13.4}, "structure": {"cell": {"a": 4.65, "b": 9.672, "c": 10.361, "alpha": 77.29, "beta": 80.61, "gamma": 89.08}, "sites": [["C", "2i", 0.0635, 0.3141, 0.2605], ["C", "2i", 0.1072, 0.1647, 0.1073], ["C", "2i", 0.0961, 0.7588, 0.9619], ["C", "2i", 0.1408, 0.6025, 0.8047], ["C", "2i", 0.1654, 0.4166, 0.6599], ["C", "2i", 0.1896, 0.1973, 0.2196], ["C", "2i", 0.2169, 0.6434, 0.9167], ["C", "2i", 0.2091, 0.153, 0.6909], ["C", "2i", 0.2781, 0.4748, 0.7673], ["C", "2i", 0.3905, 0.8478, 0.435], ["H", "2i", 0.0702, 0.6026, 0.314], ["H", "2i", 0.0046, 0.1257, 0.7574], ["H", "2i", 0.1595, 0.7893, 0.0477], ["H", "2i", 0.208, 0.496, 0.5656], ["H", "2i", 0.2008, 0.8846, 0.4919], ["H", "2i", 0.3502, 0.1354, 0.2714], ["H", "2i", 0.3739, 0.5815, 0.9698], ["O", "2i", 0.4744, 0.4161, 0.8221], ["N", "2i", 0.3042, 0.2871, 0.6406], ["N", "2i", 0.3967, 0.0639, 0.6447], ["N", "2i", 0.4354, 0.7114, 0.44], ["F", "2i", 0.1467, 0.3453, 0.3692], ["F", "2i", 0.2333, 0.0541, 0.0633]], "relaxed_in": "r²SCAN+rVV10", "starting_structure": "a measured one from the Crystallography Open Database"}, "ground_state": {"method": "r²SCAN+rVV10", "program": "dft", "energy_above_hull_meV_per_atom": 338, "band_gap_eV": 3.42, "magnetic_order": "none"}, "notes_on_the_results": {"notes": ["With 2% less and more volume (steps of 0.02 in ln V), and the shape and atoms relaxed, the pressure changes by +0.29 and −0.24 GPa, which is a bulk modulus of 13.4 GPa. Each 1% of volume changes a by 0.16%, b by 0.22% and c by 0.51%, and the angles too.", "The r²SCAN+rVV10 gap changes by −50 meV when squeezed and by +49 meV when stretched, so dE/d ln V is 2.48 eV and dE/dP is −185.6 meV per GPa.", "The least direct gap changes by −56 meV when squeezed and by +53 meV when stretched, so its dE/d ln V is 2.71 eV and its dE/dP is −202.7 meV per GPa.", "The remaining notes are on the crystal's structure and ground state.", "Its volume ends 9% smaller than in the measured structure from which it began. The calculation leaves out thermal and zero-point expansion."]}, "run_times": {"this_property": ["r²SCAN+rVV10 relaxation in a fixed cell, 11 runs (46 atoms, 90 k-points): from 28 s (6 steps) to 1.9 min (11 steps) on 16 vCPUs, summing to 13 min.", "r²SCAN+rVV10 single point with band energies, 3 runs (46 atoms, 24 k-points, bands at 49 k-points): 9 to 17 s each on 16 vCPUs, summing to 41 s.", "Together these used 3.7 vCPU-hours."]}}